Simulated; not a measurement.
{"series": "Core levels after adsorption of SiMe3(OMe) on metals with adsorbed O", "what_changes": "the metal, with its usual cover of O", "about": "These values are gathered from the members' own records, and the series may have further members that aren't given here. A pair of members is compared in the methods that have both. The methods disagree on it if two put it in opposite orders, each by more than any stated margin, and it's otherwise too close to tell if one is within that margin. Signs are counted likewise. A percentage is null where the mean size is within the margin. Agreement between methods doesn't show that they're right.", "quantities": [{"quantity": "Si 2p3/2 binding energy from the Fermi level, in eV", "methods_and_checks": ["Plane-wave PAW DFT in VASP 6.6.1, as the difference of total energies with and without a core hole, corrected on a surface for the hole's periodic images. Each functional takes the same structure, which r²SCAN+rVV10 in our DFT code relaxed, mostly from a learned potential's proposal. Each element's binding energies are tied to one measured line, so the functionals' agreement on their size shows little, and it's their changes between members that test them. The runs have a frozen core, and on our test molecules r²SCAN's 2p shifts of Al, Si, P and S were on average 6 to 7% larger than all-electron PySCF's, by up to 0.6 eV, and some metals' were off by as large a share or more. A small shift whose initial- and final-state parts nearly cancel can be off by a larger one. A member with unlike atoms of an element gives the sort that its note names. Unless the quantity names an element, that atom can be of another element from one member to the next, as the one that binds comes first. Outside metals each face has its own zero, its vacuum level, so a change of binding energy between faces includes that of their potentials, and spectra wouldn't show it as it stands. Members can differ in their site and coverage, and their own records have the known errors."], "members": [{"member": "Mo(110), with half a layer of O in threefold hollows (2×1)", "note": "2p3/2 of Si in SiMe3(OMe), bonded to O and 3 C; its own record has a doubt; its sort is unchecked against measurements. With a hole in every cell the work function is under 2 eV, so the species probably draws too many electrons.", "r²SCAN": 101.37, "RPBE": 101.35, "PBEsol": 101.26}, {"member": "Ru(0001), with a quarter layer of O in hcp hollows (2×2)", "note": "2p3/2 of Si in SiMe3(OMe) (which has no bond to the surface), bonded to O and 3 C; its own record has a doubt; its sort is unchecked against measurements. With a hole in every cell the work function is under 2 eV, so the species probably draws too many electrons.", "r²SCAN": 100.99, "RPBE": 100.98, "PBEsol": 100.88}, {"member": "Ir(111), with a quarter layer of O in fcc hollows (2×2)", "note": "2p3/2 of Si in SiMe3(OMe), bonded to O and 3 C; its sort is unchecked against measurements", "r²SCAN": 100.61, "RPBE": 100.62, "PBEsol": 100.52}], "agreement": {"margin": 0.1, "all methods": {"on_each_member's_sign": {"agree": 3, "disagree": 0}, "on_each_pair's_order": {"agree": 3, "disagree": 0}}, "RPBE against r²SCAN": {"on_each_member's_sign": {"agree": 3, "disagree": 0}, "on_each_pair's_order": {"agree": 3, "disagree": 0}, "mean_difference": -0.00667, "mean_absolute_difference_as_percent_of_the_mean_size": 0.0, "mean_absolute_difference_in_changes_between_members_as_percent_of_their_mean_size": 3.9}, "PBEsol against r²SCAN": {"on_each_member's_sign": {"agree": 3, "disagree": 0}, "on_each_pair's_order": {"agree": 3, "disagree": 0}, "mean_difference": -0.103, "mean_absolute_difference_as_percent_of_the_mean_size": 0.1, "mean_absolute_difference_in_changes_between_members_as_percent_of_their_mean_size": 2.6}}}, {"quantity": "shift from free SiMe3(OMe)'s Si bonded to O and 3 C, in eV", "methods_and_checks": ["Plane-wave PAW DFT in VASP 6.6.1, as the difference of total energies with and without a core hole, corrected on a surface for the hole's periodic images. Each functional takes the same structure, which r²SCAN+rVV10 in our DFT code relaxed, mostly from a learned potential's proposal. Each element's binding energies are tied to one measured line, so the functionals' agreement on their size shows little, and it's their changes between members that test them. The runs have a frozen core, and on our test molecules r²SCAN's 2p shifts of Al, Si, P and S were on average 6 to 7% larger than all-electron PySCF's, by up to 0.6 eV, and some metals' were off by as large a share or more. A small shift whose initial- and final-state parts nearly cancel can be off by a larger one. A member with unlike atoms of an element gives the sort that its note names. Unless the quantity names an element, that atom can be of another element from one member to the next, as the one that binds comes first. Outside metals each face has its own zero, its vacuum level, so a change of binding energy between faces includes that of their potentials, and spectra wouldn't show it as it stands. Members can differ in their site and coverage, and their own records have the known errors."], "members": [{"member": "Mo(110), with half a layer of O in threefold hollows (2×1)", "note": "2p3/2 of Si in SiMe3(OMe), bonded to O and 3 C; counted from free SiMe3(OMe)'s Si bonded to O and 3 C; its own record has a doubt; its sort is unchecked against measurements. With a hole in every cell the work function is under 2 eV, so the species probably draws too many electrons.", "r²SCAN": 0.15, "RPBE": 0.03, "PBEsol": 0.11}, {"member": "Ru(0001), with a quarter layer of O in hcp hollows (2×2)", "note": "2p3/2 of Si in SiMe3(OMe) (which has no bond to the surface), bonded to O and 3 C; counted from free SiMe3(OMe)'s Si bonded to O and 3 C; its own record has a doubt; its sort is unchecked against measurements. With a hole in every cell the work function is under 2 eV, so the species probably draws too many electrons.", "r²SCAN": -0.11, "RPBE": -0.22, "PBEsol": -0.12}, {"member": "Ir(111), with a quarter layer of O in fcc hollows (2×2)", "note": "2p3/2 of Si in SiMe3(OMe), bonded to O and 3 C; counted from free SiMe3(OMe)'s Si bonded to O and 3 C; its sort is unchecked against measurements", "r²SCAN": 0.0, "RPBE": -0.14, "PBEsol": -0.05}], "agreement": {"margin": 0.1, "all methods": {"on_each_member's_sign": {"agree": 1, "disagree": 0, "too_close_to_tell": 2}, "on_each_pair's_order": {"agree": 2, "disagree": 0, "too_close_to_tell": 1}}, "RPBE against r²SCAN": {"on_each_member's_sign": {"agree": 1, "disagree": 0, "too_close_to_tell": 2}, "on_each_pair's_order": {"agree": 2, "disagree": 0, "too_close_to_tell": 1}, "mean_difference": -0.123, "mean_absolute_difference_as_percent_of_the_mean_size": null, "mean_absolute_difference_in_changes_between_members_as_percent_of_their_mean_size": 11.5}, "PBEsol against r²SCAN": {"on_each_member's_sign": {"agree": 2, "disagree": 0, "too_close_to_tell": 1}, "on_each_pair's_order": {"agree": 2, "disagree": 0, "too_close_to_tell": 1}, "mean_difference": -0.0333, "mean_absolute_difference_as_percent_of_the_mean_size": null, "mean_absolute_difference_in_changes_between_members_as_percent_of_their_mean_size": 15.4}}}, {"quantity": "O 1s binding energy from the Fermi level, in eV", "methods_and_checks": ["Plane-wave PAW DFT in VASP 6.6.1, as the difference of total energies with and without a core hole, corrected on a surface for the hole's periodic images. Each functional takes the same structure, which r²SCAN+rVV10 in our DFT code relaxed, mostly from a learned potential's proposal. Each element's binding energies are tied to one measured line, so the functionals' agreement on their size shows little, and it's their changes between members that test them. The runs have a frozen core, and on our test molecules r²SCAN's 2p shifts of Al, Si, P and S were on average 6 to 7% larger than all-electron PySCF's, by up to 0.6 eV, and some metals' were off by as large a share or more. A small shift whose initial- and final-state parts nearly cancel can be off by a larger one. A member with unlike atoms of an element gives the sort that its note names. Unless the quantity names an element, that atom can be of another element from one member to the next, as the one that binds comes first. Outside metals each face has its own zero, its vacuum level, so a change of binding energy between faces includes that of their potentials, and spectra wouldn't show it as it stands. Members can differ in their site and coverage, and their own records have the known errors."], "members": [{"member": "Mo(110), with half a layer of O in threefold hollows (2×1)", "note": "1s of O in SiMe3(OMe), bonded to C and Si, and to Mo of the surface; its sort is unchecked against measurements", "r²SCAN": 532.6, "RPBE": 532.54, "PBEsol": 532.61}, {"member": "Ru(0001), with a quarter layer of O in hcp hollows (2×2)", "note": "1s of O in SiMe3(OMe) (which has no bond to the surface), bonded to C and Si; its sort is unchecked against measurements", "r²SCAN": 531.96, "RPBE": 531.94, "PBEsol": 531.98}, {"member": "Ir(111), with a quarter layer of O in fcc hollows (2×2)", "note": "1s of O in SiMe3(OMe), bonded to C and Si, and to Ir of the surface; its sort is unchecked against measurements", "r²SCAN": 531.73, "RPBE": 531.72, "PBEsol": 531.78}], "agreement": {"margin": 0.1, "all methods": {"on_each_member's_sign": {"agree": 3, "disagree": 0}, "on_each_pair's_order": {"agree": 3, "disagree": 0}}, "RPBE against r²SCAN": {"on_each_member's_sign": {"agree": 3, "disagree": 0}, "on_each_pair's_order": {"agree": 3, "disagree": 0}, "mean_difference": -0.03, "mean_absolute_difference_as_percent_of_the_mean_size": 0.0, "mean_absolute_difference_in_changes_between_members_as_percent_of_their_mean_size": 5.7}, "PBEsol against r²SCAN": {"on_each_member's_sign": {"agree": 3, "disagree": 0}, "on_each_pair's_order": {"agree": 3, "disagree": 0}, "mean_difference": 0.0267, "mean_absolute_difference_as_percent_of_the_mean_size": 0.0, "mean_absolute_difference_in_changes_between_members_as_percent_of_their_mean_size": 4.6}}}, {"quantity": "shift from free SiMe3(OMe)'s O bonded to C and Si, in eV", "methods_and_checks": ["Plane-wave PAW DFT in VASP 6.6.1, as the difference of total energies with and without a core hole, corrected on a surface for the hole's periodic images. Each functional takes the same structure, which r²SCAN+rVV10 in our DFT code relaxed, mostly from a learned potential's proposal. Each element's binding energies are tied to one measured line, so the functionals' agreement on their size shows little, and it's their changes between members that test them. The runs have a frozen core, and on our test molecules r²SCAN's 2p shifts of Al, Si, P and S were on average 6 to 7% larger than all-electron PySCF's, by up to 0.6 eV, and some metals' were off by as large a share or more. A small shift whose initial- and final-state parts nearly cancel can be off by a larger one. A member with unlike atoms of an element gives the sort that its note names. Unless the quantity names an element, that atom can be of another element from one member to the next, as the one that binds comes first. Outside metals each face has its own zero, its vacuum level, so a change of binding energy between faces includes that of their potentials, and spectra wouldn't show it as it stands. Members can differ in their site and coverage, and their own records have the known errors."], "members": [{"member": "Mo(110), with half a layer of O in threefold hollows (2×1)", "note": "1s of O in SiMe3(OMe), bonded to C and Si, and to Mo of the surface; counted from free SiMe3(OMe)'s O bonded to C and Si; its sort is unchecked against measurements", "r²SCAN": 0.11, "RPBE": -0.06, "PBEsol": 0.09}, {"member": "Ru(0001), with a quarter layer of O in hcp hollows (2×2)", "note": "1s of O in SiMe3(OMe) (which has no bond to the surface), bonded to C and Si; counted from free SiMe3(OMe)'s O bonded to C and Si; its sort is unchecked against measurements", "r²SCAN": -0.41, "RPBE": -0.53, "PBEsol": -0.4}, {"member": "Ir(111), with a quarter layer of O in fcc hollows (2×2)", "note": "1s of O in SiMe3(OMe), bonded to C and Si, and to Ir of the surface; counted from free SiMe3(OMe)'s O bonded to C and Si; its sort is unchecked against measurements", "r²SCAN": -0.14, "RPBE": -0.3, "PBEsol": -0.16}], "agreement": {"margin": 0.1, "all methods": {"on_each_member's_sign": {"agree": 2, "disagree": 0, "too_close_to_tell": 1}, "on_each_pair's_order": {"agree": 3, "disagree": 0}}, "RPBE against r²SCAN": {"on_each_member's_sign": {"agree": 2, "disagree": 0, "too_close_to_tell": 1}, "on_each_pair's_order": {"agree": 3, "disagree": 0}, "mean_difference": -0.15, "mean_absolute_difference_as_percent_of_the_mean_size": 68.2, "mean_absolute_difference_in_changes_between_members_as_percent_of_their_mean_size": 9.6}, "PBEsol against r²SCAN": {"on_each_member's_sign": {"agree": 2, "disagree": 0, "too_close_to_tell": 1}, "on_each_pair's_order": {"agree": 3, "disagree": 0}, "mean_difference": -0.01, "mean_absolute_difference_as_percent_of_the_mean_size": 7.6, "mean_absolute_difference_in_changes_between_members_as_percent_of_their_mean_size": 5.8}}}, {"quantity": "C 1s binding energy from the Fermi level, in eV", "methods_and_checks": ["Plane-wave PAW DFT in VASP 6.6.1, as the difference of total energies with and without a core hole, corrected on a surface for the hole's periodic images. Each functional takes the same structure, which r²SCAN+rVV10 in our DFT code relaxed, mostly from a learned potential's proposal. Each element's binding energies are tied to one measured line, so the functionals' agreement on their size shows little, and it's their changes between members that test them. The runs have a frozen core, and on our test molecules r²SCAN's 2p shifts of Al, Si, P and S were on average 6 to 7% larger than all-electron PySCF's, by up to 0.6 eV, and some metals' were off by as large a share or more. A small shift whose initial- and final-state parts nearly cancel can be off by a larger one. A member with unlike atoms of an element gives the sort that its note names. Unless the quantity names an element, that atom can be of another element from one member to the next, as the one that binds comes first. Outside metals each face has its own zero, its vacuum level, so a change of binding energy between faces includes that of their potentials, and spectra wouldn't show it as it stands. Members can differ in their site and coverage, and their own records have the known errors."], "members": [{"member": "Mo(110), with half a layer of O in threefold hollows (2×1)", "note": "1s of C in SiMe3(OMe), bonded to 3 H and O; its sort is unchecked against measurements", "r²SCAN": 286.18, "RPBE": 286.12, "PBEsol": 286.04}, {"member": "Ru(0001), with a quarter layer of O in hcp hollows (2×2)", "note": "1s of C in SiMe3(OMe) (which has no bond to the surface), bonded to 3 H and Si; the mean of 2 at 284.50 and 1 at 283.82 in r²SCAN; its own record has a doubt; its sort is unchecked against measurements. With a hole in every cell the work function is under 2 eV, so the species probably draws too many electrons.", "r²SCAN": 284.28, "RPBE": 284.36, "PBEsol": 284.25}, {"member": "Ir(111), with a quarter layer of O in fcc hollows (2×2)", "note": "1s of C in SiMe3(OMe), bonded to 3 H and O; its sort is unchecked against measurements", "r²SCAN": 285.59, "RPBE": 285.57, "PBEsol": 285.47}]}, {"quantity": "shift from free SiMe3(OMe)'s C bonded to 3 H and O, in eV", "methods_and_checks": ["Plane-wave PAW DFT in VASP 6.6.1, as the difference of total energies with and without a core hole, corrected on a surface for the hole's periodic images. Each functional takes the same structure, which r²SCAN+rVV10 in our DFT code relaxed, mostly from a learned potential's proposal. Each element's binding energies are tied to one measured line, so the functionals' agreement on their size shows little, and it's their changes between members that test them. The runs have a frozen core, and on our test molecules r²SCAN's 2p shifts of Al, Si, P and S were on average 6 to 7% larger than all-electron PySCF's, by up to 0.6 eV, and some metals' were off by as large a share or more. A small shift whose initial- and final-state parts nearly cancel can be off by a larger one. A member with unlike atoms of an element gives the sort that its note names. Unless the quantity names an element, that atom can be of another element from one member to the next, as the one that binds comes first. Outside metals each face has its own zero, its vacuum level, so a change of binding energy between faces includes that of their potentials, and spectra wouldn't show it as it stands. Members can differ in their site and coverage, and their own records have the known errors."], "members": [{"member": "Mo(110), with half a layer of O in threefold hollows (2×1)", "note": "1s of C in SiMe3(OMe), bonded to 3 H and O; counted from free SiMe3(OMe)'s C bonded to 3 H and O; its sort is unchecked against measurements", "r²SCAN": -0.86, "RPBE": -1.0, "PBEsol": -0.88}, {"member": "Ru(0001), with a quarter layer of O in hcp hollows (2×2)", "note": "1s of C in SiMe3(OMe) (which has no bond to the surface), bonded to 3 H and O; counted from free SiMe3(OMe)'s C bonded to 3 H and O; its sort is unchecked against measurements", "r²SCAN": -0.79, "RPBE": -0.92, "PBEsol": -0.82}, {"member": "Ir(111), with a quarter layer of O in fcc hollows (2×2)", "note": "1s of C in SiMe3(OMe), bonded to 3 H and O; counted from free SiMe3(OMe)'s C bonded to 3 H and O; its sort is unchecked against measurements", "r²SCAN": -0.84, "RPBE": -0.98, "PBEsol": -0.87}], "agreement": {"margin": 0.1, "all methods": {"on_each_member's_sign": {"agree": 3, "disagree": 0}, "on_each_pair's_order": {"agree": 0, "disagree": 0, "too_close_to_tell": 3}}, "RPBE against r²SCAN": {"on_each_member's_sign": {"agree": 3, "disagree": 0}, "on_each_pair's_order": {"agree": 0, "disagree": 0, "too_close_to_tell": 3}, "mean_difference": -0.137, "mean_absolute_difference_as_percent_of_the_mean_size": 16.5, "mean_absolute_difference_in_changes_between_members_as_percent_of_their_mean_size": null}, "PBEsol against r²SCAN": {"on_each_member's_sign": {"agree": 3, "disagree": 0}, "on_each_pair's_order": {"agree": 0, "disagree": 0, "too_close_to_tell": 3}, "mean_difference": -0.0267, "mean_absolute_difference_as_percent_of_the_mean_size": 3.2, "mean_absolute_difference_in_changes_between_members_as_percent_of_their_mean_size": null}}}, {"quantity": "shift from free SiMe3(OMe)'s C bonded to 3 H and Si, in eV", "methods_and_checks": ["Plane-wave PAW DFT in VASP 6.6.1, as the difference of total energies with and without a core hole, corrected on a surface for the hole's periodic images. Each functional takes the same structure, which r²SCAN+rVV10 in our DFT code relaxed, mostly from a learned potential's proposal. Each element's binding energies are tied to one measured line, so the functionals' agreement on their size shows little, and it's their changes between members that test them. The runs have a frozen core, and on our test molecules r²SCAN's 2p shifts of Al, Si, P and S were on average 6 to 7% larger than all-electron PySCF's, by up to 0.6 eV, and some metals' were off by as large a share or more. A small shift whose initial- and final-state parts nearly cancel can be off by a larger one. A member with unlike atoms of an element gives the sort that its note names. Unless the quantity names an element, that atom can be of another element from one member to the next, as the one that binds comes first. Outside metals each face has its own zero, its vacuum level, so a change of binding energy between faces includes that of their potentials, and spectra wouldn't show it as it stands. Members can differ in their site and coverage, and their own records have the known errors."], "members": [{"member": "Mo(110), with half a layer of O in threefold hollows (2×1)", "note": "1s of C in SiMe3(OMe), bonded to 3 H and Si; counted from free SiMe3(OMe)'s C bonded to 3 H and Si; its sort is unchecked against measurements", "r²SCAN": -0.58, "RPBE": -0.67, "PBEsol": -0.59}, {"member": "Ru(0001), with a quarter layer of O in hcp hollows (2×2)", "note": "1s of C in SiMe3(OMe) (which has no bond to the surface), bonded to 3 H and Si; the mean of 2 at -0.08 and 1 at -0.80 in r²SCAN; counted from free SiMe3(OMe)'s C bonded to 3 H and Si; its own record has a doubt; its sort is unchecked against measurements. With a hole in every cell the work function is under 2 eV, so the species probably draws too many electrons.", "r²SCAN": -0.32, "RPBE": -0.39, "PBEsol": -0.32}, {"member": "Ir(111), with a quarter layer of O in fcc hollows (2×2)", "note": "1s of C in SiMe3(OMe), bonded to 3 H and Si; counted from free SiMe3(OMe)'s C bonded to 3 H and Si; its own record has a doubt; its sort is unchecked against measurements. With a hole in every cell the work function is under 2 eV, so the species probably draws too many electrons.", "r²SCAN": 0.29, "RPBE": 0.21, "PBEsol": 0.28}], "agreement": {"margin": 0.1, "all methods": {"on_each_member's_sign": {"agree": 3, "disagree": 0}, "on_each_pair's_order": {"agree": 3, "disagree": 0}}, "RPBE against r²SCAN": {"on_each_member's_sign": {"agree": 3, "disagree": 0}, "on_each_pair's_order": {"agree": 3, "disagree": 0}, "mean_difference": -0.08, "mean_absolute_difference_as_percent_of_the_mean_size": 20.2, "mean_absolute_difference_in_changes_between_members_as_percent_of_their_mean_size": 2.3}, "PBEsol against r²SCAN": {"on_each_member's_sign": {"agree": 3, "disagree": 0}, "on_each_pair's_order": {"agree": 3, "disagree": 0}, "mean_difference": -0.00667, "mean_absolute_difference_as_percent_of_the_mean_size": 1.7, "mean_absolute_difference_in_changes_between_members_as_percent_of_their_mean_size": 1.1}}}, {"quantity": "shift from the substrate's own line, of a surface atom that the species has changed, in eV", "methods_and_checks": ["Plane-wave PAW DFT in VASP 6.6.1, as the difference of total energies with and without a core hole, corrected on a surface for the hole's periodic images. Each functional takes the same structure, which r²SCAN+rVV10 in our DFT code relaxed, mostly from a learned potential's proposal. Each element's binding energies are tied to one measured line, so the functionals' agreement on their size shows little, and it's their changes between members that test them. The runs have a frozen core, and on our test molecules r²SCAN's 2p shifts of Al, Si, P and S were on average 6 to 7% larger than all-electron PySCF's, by up to 0.6 eV, and some metals' were off by as large a share or more. A small shift whose initial- and final-state parts nearly cancel can be off by a larger one. A member with unlike atoms of an element gives the sort that its note names. Unless the quantity names an element, that atom can be of another element from one member to the next, as the one that binds comes first. Outside metals each face has its own zero, its vacuum level, so a change of binding energy between faces includes that of their potentials, and spectra wouldn't show it as it stands. Members can differ in their site and coverage, and their own records have the known errors."], "members": [{"member": "Mo(110), with half a layer of O in threefold hollows (2×1)", "note": "3d5/2 of surface Mo bonded to O and 10 Mo, and to O of the species; its sort is unchecked against measurements", "r²SCAN": 0.3, "RPBE": 0.24, "PBEsol": 0.25}, {"member": "Ir(111), with a quarter layer of O in fcc hollows (2×2)", "note": "4f7/2 of surface Ir bonded to 9 Ir, and to O of the species; its sort is unchecked against measurements", "r²SCAN": -0.14, "RPBE": -0.17, "PBEsol": -0.15}], "agreement": {"margin": 0.1, "all methods": {"on_each_member's_sign": {"agree": 2, "disagree": 0}, "on_each_pair's_order": {"agree": 1, "disagree": 0}}, "RPBE against r²SCAN": {"on_each_member's_sign": {"agree": 2, "disagree": 0}, "on_each_pair's_order": {"agree": 1, "disagree": 0}, "mean_difference": -0.045, "mean_absolute_difference_as_percent_of_the_mean_size": 20.5, "mean_absolute_difference_in_changes_between_members_as_percent_of_their_mean_size": 6.8}, "PBEsol against r²SCAN": {"on_each_member's_sign": {"agree": 2, "disagree": 0}, "on_each_pair's_order": {"agree": 1, "disagree": 0}, "mean_difference": -0.03, "mean_absolute_difference_as_percent_of_the_mean_size": 13.6, "mean_absolute_difference_in_changes_between_members_as_percent_of_their_mean_size": 9.1}}}]}